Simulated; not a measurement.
{"formula": "HgGa2Se4", "space_group": "I-4", "property": "relaxed structure and ground state", "method": {"name": "MS2", "program": "VASP 6.6.1", "in_general": "The crystal is relaxed with density functional theory in VASP, a plane-wave PAW code, using MS2, a meta-GGA functional, with spin. DFT starts from a learned potential's guess (PET-MAD or PET-OMat) where that lies near the starting structure, and from the starting structure too where the guess goes far. A few collinear magnetic orders are tried wherever a moment survives, and the relaxation keeps the starting symmetry unless such an order lowers it. All this is at 0 K, for perfectly ordered crystals, without zero-point energy, spin–orbit coupling, a Hubbard U or long-range dispersion forces. VASP gives the energies, forces and stresses, and our own optimiser moves the atoms and the cell, with the stress corrected for the finite cutoff. In our tests, runs on one structure settled in states up to 0.17 eV per atom apart, and volumes were up to 8% too small."}, "values": {"volume_Å3_per_atom": 25.94, "density_g_per_cm3": 6.0, "formation_energy_eV_per_atom": -0.504, "band_gap_eV": 1.29, "least_direct_gap_eV": 1.29, "magnetic_order": "none"}, "structure": {"cell": {"a": 5.787, "c": 10.845}, "sites": [["Hg", "2a", 0, 0, 0], ["Ga", "2b", 0, 0, 0.5], ["Ga", "2c", 0, 0.5, 0.25], ["Se", "8g", 0.2258, 0.2378, 0.6385]], "relaxed_in": "MS2", "starting_structure": "a calculated one from the Materials Project", "before_relaxation": {"space_group": "I-4", "cell": {"a": 5.803, "c": 10.873}, "sites": [["Hg", "2a", 0, 0, 0], ["Ga", "2b", 0, 0, 0.5], ["Ga", "2c", 0, 0.5, 0.25], ["Se", "8g", 0.225, 0.237, 0.6388]]}}, "notes_on_the_results": {"notes": ["Relaxed HgGa₂Se₄: space group I-4, 7 atoms in the primitive cell, 25.94 Å³ per atom, 6.00 g/cm³", "Neighbours: Hg has 4 Se at 2.66 Å [HgSe₄ tetrahedron]. Ga1 has 4 Se at 2.42 Å [GaSe₄ tetrahedron, angles 103 to 113°]. Ga2 has 4 Se at 2.42 Å [GaSe₄ tetrahedron, angles 104 to 120°]. Se has 2 Ga at 2.42 Å and 1 Hg at 2.66 Å. The shortest Hg–Ga distance is 3.97 Å and Ga–Ga 3.97 Å.", "Formation energy: −0.504 eV per atom, from solid Hg (space group R-3m), α-Ga (space group Cmce) and trigonal Se (space group P3_121).", "Magnetism: no moments survive from a start with parallel spins.", "Band gap (MS2): 1.29 eV, direct, at Γ."]}, "run_times": {"this_calculation": ["VASP, MS2 single point, 2 runs (7 atoms): 4.2 min (32 k-points, spin-polarised, light settings) and 4.8 min (5×5×5 k-mesh) on 4 vCPUs (AMD EPYC).", "The learned potential PET-OMat, finite-difference Hessian to precondition DFT's relaxation (7 atoms): 12 s on 4 vCPUs (AMD EPYC).", "VASP, MS2 relaxation (7 atoms, 32 k-points, 3 steps): 4.0 min on 16 vCPUs (AMD EPYC).", "VASP, MS2 single point with band energies (7 atoms, 4×4×4 k-mesh, bands at 65 k-points): 4.0 min on 16 vCPUs (AMD EPYC).", "Together these used 2.7 vCPU-hours."]}}